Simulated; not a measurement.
{"formula": "Cs2VCl5F", "space_group": "I4mm", "property": "band gap", "method": {"name": "HSE06, without phonons or spin–orbit coupling", "program": "dft", "known_error": "In our tests on 44 magnetic insulators of 3d metals, HSE06 missed the measured gap, mostly an edge of absorption, by 0.7 eV on average, and was usually too wide."}, "notes": ["Whether the gap is direct is judged in the zone of the magnetic cell, which is twice as large as the crystal's primitive cell and folds its bands.", "Excitations within a partly filled d shell can absorb light far below this gap.", "The remaining notes are on the crystal's structure and ground state.", "r²SCAN+U+rVV10 can choose the wrong magnetic order, or give one to a crystal that really has none.", "A U can give moments to a compound with one d electron that really has none, as it does the metal SrVO₃, and VO₂, whose ions really pair."], "structure": {"cell": {"a": 7.192, "c": 9.827}, "sites": [["Cs", "4b", 0, 0.5, 0], ["V", "2a", 0, 0, 0.2512], ["Cl", "2a", 0, 0, 0.017], ["Cl", "8c", 0.2308, 0.2308, 0.2504], ["F", "2a", 0, 0, 0.4315]], "relaxed_in": "r²SCAN+U+rVV10 (U = 1 eV on V)", "starting_structure": "a calculated one from the Alexandria database"}, "values": {"band_gap_eV": 2.78, "gap_type": "direct", "least_direct_gap_eV": 2.78, "sizes_of_the_largest_moments_within_atomic_spheres_μB": {"V": 0.76}}, "ground_state": {"method": "r²SCAN+U+rVV10", "program": "dft", "energy_above_hull_meV_per_atom": 2, "band_gap_eV": 1.37, "magnetic_order": "antiferromagnetic"}, "notes_on_the_results": {"notes": ["The remaining notes are on the crystal's structure and ground state.", "The spins lie 7.1 Å or more apart and hardly couple, so they would be paramagnetic at all but the lowest temperatures."]}, "run_times": {"this_property": ["HSE06 single point with band energies (18 atoms, 16 k-points, bands at 3 k-points, spin-polarised): 69 s on 16 vCPUs (Intel Xeon)."]}}